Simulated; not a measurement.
{"formula": "Tb2Nb3Ge4", "space_group": "Pnma", "property": "orbital make-up of the electronic states", "method": {"name": "r²SCAN, with Löwdin's projections of the states", "program": "our DFT code", "known_error": "In our tests on 61 crystals, our DFT code and VASP agreed within 0.05 eV on a centre and 1 point on a share nine times in ten, but another choice of orbitals often changes a share by 10 to 60% of itself, and typically moves a centre by 0.1 eV, or by 0.3 for an early metal's d and 0.7 for a metal's p."}, "notes": ["Our DFT code projects the states on free atoms' orbitals, made orthogonal by Löwdin's method, and our own script averages over energy, so counts and shares are approximate.", "A shell's centre is the mean energy of the middle 80% of its filled states, over all its element's atoms, and its marks are the means around their 10% and 90% points. Its count includes its share of the bonds, so a formally empty shell has one too.", "Energies are from the Fermi level, and states are counted down to −17 eV. A shell may have gaps between its marks, so its centre is a mean and needn't be a level. Weight in a distant band can pull a mark far out, and the centre too.", "Densities of states are of both spins, and are converged to about 5%, except beside narrow peaks and in dips. Those at the Fermi level are averaged over about 0.1 eV, so beside a steep edge they take in its tail.", "The rest of the states lies in shells that aren't named, such as most elements' outer s, or in no orbital, as between the atoms. Most metals' empty p shells aren't projected on, so their neighbours' counts and shares take in part of that weight.", "The d shell of Tb is wide enough to take in part of the neighbours' states, so its weight in the filled states and at the Fermi level can be too high.", "The remaining notes are on the crystal's structure and ground state.", "Tb is calculated as trivalent, with its 4f electrons held in the core, so their moment and levels are left out. Its PAW file is pslibrary's, regenerated with an added f projector that was set by agreement with VASP."], "values": {"filled_shells": {"Tb 5d": {"electrons_per_atom": 2.3, "centre_eV": -2.4, "lower_mark_eV": -7.6, "upper_mark_eV": -0.5}, "Nb 4d": {"electrons_per_atom": 4.3, "centre_eV": -2.0, "lower_mark_eV": -5.6, "upper_mark_eV": -0.4}, "Ge 4s": {"electrons_per_atom": 1.3, "centre_eV": -8.94, "lower_mark_eV": -10.4, "upper_mark_eV": -6.2}, "Ge 4p": {"electrons_per_atom": 2.9, "centre_eV": -2.91, "lower_mark_eV": -5.3, "upper_mark_eV": -1.3}}, "states_at_the_fermi_level_per_eV_per_atom": 0.32, "mean_states_per_eV_per_atom_in_ranges_from_the_fermi_level": {"−1.5 to 0 eV": 0.67, "−0.3 to 0 eV": 0.43, "0 to 0.3 eV": 0.26, "0 to 1.5 eV": 0.39}, "shares_at_the_fermi_level_percent": {"Nb 4d": 65, "Tb 5d": 17, "Ge 4p": 13, "Ge 4s": 1, "the rest": 4}, "states_at_the_fermi_level_per_eV_per_atom_of_its_element": {"Tb 5d": 0.24, "Nb 4d": 0.63, "Ge 4s": 0.005, "Ge 4p": 0.094}}, "structure": {"cell": {"a": 7, "b": 13.547, "c": 7.187}, "sites": [["Tb", "8d", 0.0024, 0.0956, 0.1738], ["Nb", "4c", 0.1646, 0.25, 0.5137], ["Nb", "8d", 0.1593, 0.627, 0.3277], ["Ge", "4c", 0.0405, 0.25, 0.8782], ["Ge", "4c", 0.3051, 0.25, 0.1346], ["Ge", "8d", 0.1734, 0.0416, 0.5391]], "relaxed_in": "r²SCAN", "starting_structure": "a calculated one from the Materials Project"}, "ground_state": {"method": "r²SCAN", "program": "our DFT code", "energy_above_hull_meV_per_atom": 0, "magnetic_order_without_4f_moments": "none"}, "notes_on_the_results": {"notes": ["Within 1.5 eV of the Fermi level the density of states, per eV and atom and averaged over about 0.1 eV, is highest (0.95) at −0.80 eV. It stays above half of that from −1.48 to −0.23 eV. Within 1.5 eV of the Fermi level it is lowest (0.24) at +0.30 eV."]}, "run_times": {"this_property": ["Our DFT code, r²SCAN single point with density of states (36 atoms, 75 k-points, 450-point k-mesh for the density of states): 6.6 min on 16 vCPUs (Intel Xeon)."]}}